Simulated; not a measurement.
{"formula": "Sc8PtAl2", "space_group": "Immm", "property": "magnetic ground state among collinear orders", "method": {"name": "r²SCAN", "program": "dft", "known_error": "On metals with no moment on V to Ni or in an f shell in our tests, it told rightly whether a magnet has a net moment or is an antiferromagnet in 4 of 7, gave moments to 7 of 18 that have no magnetic order, and made weak magnets' moments several times too large. Its competing phases and elements may have used any of our builds. Put on one zero, their energies agreed within 0.13 meV per atom in nine of ten, but about one magnetic run in fifty ended in another state."}, "notes": ["The moments are spins alone, and a site's is that within a sphere whose radius is about 0.4 of its atom's shortest bond.", "A label such as Sc3 counts that element's sites, in the structure's order.", "The values with spin–orbit coupling rest on a further run, with no atom moved and the spins started along c. All the others leave it out.", "r²SCAN can give a metal moments that are too large, or that the real one lacks, and can choose the wrong order."], "caution": "Some of these results are doubtful; see the notes after them.", "structure": {"cell": {"a": 4.918, "b": 6.607, "c": 14.651}, "sites": [["Sc", "4g", 0, 0.2566, 0], ["Sc", "4i", 0, 0, 0.186], ["Sc", "8l", 0, 0.2307, 0.3662], ["Pt", "2b", 0, 0.5, 0.5], ["Al", "4j", 0.5, 0, 0.3146]], "relaxed_in": "r²SCAN", "starting_structure": "a calculated one from the Alexandria database"}, "values": {"magnetic_order": "antiferromagnetic", "kind_of_order_is_decided_in_this_method": true, "net_moment_μB_per_formula_unit": 0.0, "site_moments_μB": {"Sc3": [0.27, -0.27], "Sc2": [0.53, -0.53], "Al": [0.07, -0.07]}, "with_spin_orbit": {"sizes_of_spin_moments_μB": {"Sc": {"from": 0.0, "to": 0.53}}}, "without_it_on_the_same_k_points": {"sizes_of_spin_moments_μB": {"Sc": {"from": 0.0, "to": 0.53}}}, "list_of_orders": [{"order": "the ground state's order (spins opposed in none of the Sc2–Sc3 pairs at 3.11 Å, all of the Sc3–Sc3 pairs at 3.98 Å, none at 4.19 Å and none of the Sc2–Sc2 pairs at 4.50 Å)", "energy_meV_per_magnetic_atom": -21}, {"order": "parallel spins", "energy_meV_per_magnetic_atom": 0}, {"order": "spins opposed in half of the Sc2–Sc2 pairs at 4.50 Å (0.3 μB on only half of the Sc)", "energy_meV_per_magnetic_atom": 33}]}, "ground_state": {"method": "r²SCAN", "program": "dft", "energy_above_hull_meV_per_atom": 74}, "notes_on_the_results": {"notes": ["By their coarse meshes of k-points, the list's energies can be several meV off.", "The crystal's relaxation began in space group C2/m with 11 atoms in the primitive cell, and ended within 0.03 Å of the higher symmetry of space group Immm.", "Spins are parallel out to 4.92 Å, and opposed in all of the Sc2–Sc2 pairs at 5.45 Å and in none at 6.61 Å. That leaves out the Sc atoms with smaller moments. The spins form (001) layers 1.9 to 5.4 Å apart, two up and two down.", "This is the lowest state found from 20 collinear starts. The list's distances and energies, per magnetic atom, are from rougher runs with fewer k-points, on the structure relaxed from parallel spins. With the two compared states relaxed and with the full k-points, this state lies 25 meV per magnetic atom below parallel spins. The list leaves out further states, from +40 up. The atoms that count as magnetic here are 1/4 of the Sc."]}}